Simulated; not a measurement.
{"formula": "Y5RuIn4", "space_group": "P4/mmm", "property": "magnetic ground state among collinear orders", "method": {"name": "r²SCAN", "program": "dft", "known_error": "On metals with no moment on V to Ni or in an f shell in our tests, it told rightly whether a magnet has a net moment or is an antiferromagnet in 4 of 7, gave moments to 7 of 18 that have no magnetic order, and made weak magnets' moments several times too large. Its competing phases and elements may have used any of our builds. Put on one zero, their energies agreed within 0.13 meV per atom in nine of ten, but about one magnetic run in fifty ended in another state."}, "notes": ["The moments are spins alone, and a site's is that within a sphere whose radius is about 0.4 of its atom's shortest bond.", "A label such as Y1 counts that element's sites, in the structure's order."], "caution": "Some of these results are doubtful; see the notes after them.", "structure": {"cell": {"a": 3.501, "c": 20.464}, "sites": [["Y", "1a", 0, 0, 0], ["Y", "2g", 0, 0, 0.21], ["Y", "2g", 0, 0, 0.4205], ["Ru", "1d", 0.5, 0.5, 0.5], ["In", "2h", 0.5, 0.5, 0.1048], ["In", "2h", 0.5, 0.5, 0.3131]], "relaxed_in": "r²SCAN", "starting_structure": "a calculated one from the Alexandria database"}, "values": {"magnetic_order": "antiferromagnetic", "kind_of_order_is_decided_in_this_method": true, "net_moment_μB_per_formula_unit": 0.0, "site_moments_μB": {"Y1": [0.17, -0.17], "Y2": [0.17, -0.17]}, "list_of_orders": [{"order": "the ground state's order (spins opposed in all of the Y1–Y2 pairs at 4.30 Å and all of the Y2–Y2 pairs at 11.87 Å)", "energy_meV_per_magnetic_atom": -3.3}, {"order": "spins opposed in all of the Y1–Y2 pairs at 4.30 Å and none of the Y2–Y2 pairs at 11.87 Å", "energy_meV_per_magnetic_atom": -2.5}, {"order": "spins opposed in half of the Y1–Y2 pairs at 4.30 Å and all of the Y2–Y2 pairs at 11.87 Å", "energy_meV_per_magnetic_atom": -0.8}, {"order": "parallel spins on Y1 and Y2 with Ru opposed", "energy_meV_per_magnetic_atom": 0}]}, "ground_state": {"method": "r²SCAN", "program": "dft", "energy_above_hull_meV_per_atom": 19}, "notes_on_the_results": {"notes": ["By their coarse meshes of k-points, the list's energies can be several meV off.", "Spins are parallel out to 3.50 Å, and opposed in all of the Y1–Y2 pairs at 4.30 Å and in none of the Y1–Y1 pairs at 4.95 Å. The spins form alternating (001) layers, 4.3 to 11.9 Å apart. DFT often gives a metal weak moments that the real one lacks, so this one's may not be real.", "This is the lowest state found from 14 collinear starts. The list's distances and energies, per magnetic atom, are from rougher runs with fewer k-points, on the structure relaxed from parallel spins. With the full k-points, and relaxed only where that promised a gain, this state lies 4.2 meV per magnetic atom below parallel spins. Relaxing this order promised next to no gain, so its structure is the one to which the parallel start relaxed. The list leaves out further states, from −0.2 up. The atoms that count as magnetic here are 3/5 of the Y."]}}